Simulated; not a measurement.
{"formula": "Ca2Rh3O8", "space_group": "C2/m", "property": "band gap and magnetic moments under pressure", "method": {"name": "r²SCAN, from cells of slightly less and more volume with the shape and atoms relaxed, at 0 K", "program": "dft", "known_error": "In our tests of r²SCAN on nine mostly stiff crystals without moments, the gap's dE/d ln V was on average 1.0 eV from the measured one and its dE/dP 7 meV per GPa, though a soft crystal's error per GPa can be many times that, and those tests say nothing of a magnet's slopes."}, "notes": ["The remaining notes are on the crystal's structure and ground state.", "r²SCAN can choose the wrong magnetic order, or give one to a crystal that really has none."], "caution": "Some of these results are doubtful; see the notes after them.", "values": {"gap_slope_with_pressure_meV_per_GPa": -4.5, "gap_slope_with_log_volume_eV": 0.6, "least_direct_gap_slope_with_log_volume_eV": 0.78, "log_moment_slope_with_log_volume": 0.47, "hydrostatic_bulk_modulus_GPa": 134}, "structure": {"cell": {"a": 10.984, "b": 6.149, "c": 5.197, "beta": 110.42}, "sites": [["Ca", "4i", 0.2751, 0, 0.8369], ["Rh", "2a", 0, 0, 0], ["Rh", "4h", 0, 0.2564, 0.5], ["O", "4i", 0.0999, 0, 0.4137], ["O", "4i", 0.3992, 0, 0.5564], ["O", "8j", 0.1052, 0.2226, 0.8966]], "relaxed_in": "r²SCAN", "starting_structure": "a calculated one from the Alexandria database"}, "ground_state": {"method": "r²SCAN", "program": "dft", "energy_above_hull_meV_per_atom": 17, "band_gap_eV": 0.34, "magnetic_order": "antiferromagnetic"}, "notes_on_the_results": {"notes": ["With 1% less and more volume (steps of 0.01 in ln V), and the shape and atoms relaxed, in the same magnetic order, the pressure changes by +1.37 and −1.32 GPa, which is a bulk modulus of 134 GPa. Each 1% of volume changes a by 0.47%, b by 0.26% and c by 0.27%, and the angles too.", "The r²SCAN gap changes by −6 meV when squeezed and by +6 meV when stretched, so dE/d ln V is 0.60 eV and dE/dP is −4.5 meV per GPa.", "The least direct gap changes by −8 meV when squeezed and by +8 meV when stretched, so its dE/d ln V is 0.78 eV and its dE/dP is −5.8 meV per GPa.", "The integral of the spin density's size, which is 0.21 μB per atom, changes by −0.47% when squeezed and by +0.47% when stretched, so d ln m/d ln V is 0.47.", "A slope of under 1 eV in the volume is within the method's error, so even its sign is unsure.", "The remaining notes are on the crystal's structure and ground state.", "In its magnetic order, a distortion strains the crystal by up to 0.3% and shifts atoms by up to 0.01 Å, which is averaged out in the structure that is given.", "Without a U, the gap in r²SCAN of a compound with moments on an open d shell can be several times too narrow.", "The ground state leaves out spin–orbit coupling, which is strong on Rh, and can change or remove the moments, and with them the order and any gap."]}, "run_times": {"this_property": ["r²SCAN relaxation in a fixed cell, 9 runs (26 atoms, 120 k-points, spin-polarised): from 31 s (1 step) to 67 s (6 steps) on 16 vCPUs (AMD EPYC), summing to 7.8 min.", "r²SCAN single point with band energies, 3 runs (26 atoms, 120 k-points, spin-polarised): from 40 s (bands at 87 k-points) to 57 s (bands at 86 k-points) on 16 vCPUs, summing to 2.3 min.", "Together these used 2.7 vCPU-hours."]}}